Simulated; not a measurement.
{"formula": "VMnAlC", "space_group": "P-3m1", "property": "magnetic moments under pressure", "method": {"name": "r²SCAN, from cells of slightly less and more volume with the shape and atoms relaxed, at 0 K", "program": "dft", "known_error": "In our tests of r²SCAN on three strongly magnetic metals, the net moment's fall with pressure was within 12% of the measured one in two of them, but three times too small in YFe₂, and in 29 crystals whose d ln m/d ln V was 1 or more, another meta-GGA found no magnetic order in half, and typically differed by a factor of two in the rest."}, "notes": ["The remaining notes are on the crystal's structure and ground state.", "r²SCAN can give a metal moments that are too large, or that the real one lacks, and can choose the wrong order."], "caution": "The crystal's structure or ground state is in some doubt; see the notes after the results.", "values": {"log_moment_slope_with_log_volume": 0.76, "hydrostatic_bulk_modulus_GPa": 172}, "structure": {"cell": {"a": 2.873, "c": 12.943}, "sites": [["V", "2d", "1/3", "2/3", 0.0873], ["Mn", "2d", "1/3", "2/3", 0.4165], ["Al", "2d", "1/3", "2/3", 0.7471], ["C", "1a", 0, 0, 0], ["C", "1b", 0, 0, 0.5]], "relaxed_in": "r²SCAN", "starting_structure": "a calculated one from the Open Quantum Materials Database"}, "ground_state": {"method": "r²SCAN", "program": "dft", "energy_above_hull_meV_per_atom": 65, "magnetic_order": "ferromagnetic", "kind_of_order_is_decided_in_this_method": false}, "notes_on_the_results": {"notes": ["With 2% less and more volume (steps of 0.02 in ln V), and the shape and atoms relaxed, in the same magnetic order, the pressure changes by +3.60 and −3.26 GPa, which is a bulk modulus of 172 GPa. Each 1% of volume changes a by 0.35% and c by 0.30%.", "The integral of the spin density's size, which is 0.77 μB per atom, changes by −1.46% when squeezed and by +1.58% when stretched, so d ln m/d ln V is 0.76. The net moment changes by −0.007 and +0.003 μB per formula unit.", "The remaining notes are on the crystal's structure and ground state.", "The magnetic order is undecided, since the lowest states are too close to rank with confidence."]}, "run_times": {"this_property": ["r²SCAN relaxation in a fixed cell, 5 runs (8 atoms, 972 k-points, spin-polarised): from 9 s (1 step) to 18 s (4 steps) on 16 vCPUs (AMD EPYC), summing to 73 s."]}}